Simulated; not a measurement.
{"formula": "Ca5Si7", "space_group": "P-62m", "property": "optical response and colour of a metal", "method": {"name": "r²SCAN", "program": "dft", "known_error": "In our tests on 21 metals, its reflectance near 633 nm missed the measured one by 4 percentage points in the median, but by 19 to 28 in copper, TiN and AuAl₂, and in an earlier test by 38 in VN."}, "notes": ["The spectrum is that of independent particles, without local fields or spin–orbit coupling. The free electrons' damping isn't calculated, but taken as 0.1 eV. The transitions between bands are smeared by 0.1 eV, and their lifetimes, which would smooth peaks and dips, are left out.", "A reflectance is a flat surface's at normal incidence, and the colour is that of its mirror reflection in daylight. They and ε are means over polarisations. The film is free-standing and has that mean ε, and the sunlight is AM1.5G. The sphere is far smaller than the wavelength, and a value for a range is a mean over photon energy.", "The lowest plasmon is taken as the first energy at which ε₁ rises through zero with an ε₂ under 2, or under 5 if that zero is sharp. The strongest peak of energy loss can lie far higher. Over 8 eV ε₁ often grazes zero, so the plasmon can be many eV wide, and another zero could have counted. Its energy hasn't been tested against measurement."], "caution": "Some of these results are doubtful; see the notes after them.", "values": {"unscreened_plasma_energy_of_free_electrons_eV": 2.54, "least_unscreened_plasma_energy_over_polarisations_eV": 1.21, "polarisation_of_plasmon_and_onset": "along c", "lowest_plasmon_eV": 13.76, "interband_onset_eV": null, "reflectance_percent": {"450 nm": 44, "550 nm": 38, "633 nm": 36, "650 nm": 36}, "permittivity_at_633_nm": {"ε1": 10, "ε2": 9.3}, "interband_ε2": {"0.5 eV": 23, "0.75 eV": 25, "1 eV": 16, "1.25 eV": 10, "1.5 eV": 9.3, "2 eV": 9.5, "3 eV": 15, "5 eV": 8.5}, "colour_CIELAB": {"L*": 68, "a*": 0, "b*": -6, "C*": 6}, "sunlight_absorbed_by_an_opaque_piece_percent": 57, "daylight_through_a_10_nm_film_percent": 35, "width_of_hyperbolic_range_eV": 0.0, "absorption_of_a_small_sphere_in_water_um2_per_um3": {"400 to 700 nm": 10, "700 to 1350 nm": 7.6}, "mean_interband_ε2_from_800_to_2500_nm": 17}, "structure": {"cell": {"a": 8.84, "c": 3.973}, "sites": [["Ca", "2c", "1/3", "2/3", 0], ["Ca", "3g", 0.2536, 0, 0.5], ["Si", "1a", 0, 0, 0], ["Si", "3f", 0.7312, 0, 0], ["Si", "3g", 0.5824, 0, 0.5]], "relaxed_in": "r²SCAN", "starting_structure": "a calculated one, made by putting other elements into a structure from the Materials Project or the Crystallography Open Database and relaxing it with the learned potential PET-OMat"}, "ground_state": {"method": "r²SCAN", "program": "dft", "energy_above_hull_meV_per_atom": 27, "magnetic_order": "none"}, "notes_on_the_results": {"notes": ["The free electrons' plasma energy is 2.54 eV (1.2 across c and 4.0 along c). The plasmon is given for light polarised along c, where the crystal conducts best. That polarisation's ε₁ first rises through zero at 0.94 eV, but with an ε₂ of 6.7 that is too damped to count as a plasmon. The lowest zero that is sharp, or has little loss, is the plasmon at 13.76 eV.", "Up to 8 eV, the mean ε₂ of the transitions between bands has local peaks of 27 at 0.6 eV and 18 at 3.2 eV. For light polarised along c, the ε₂ of the transitions between bands is already over 1 at 0.3 eV, the lowest energy that is looked at, so no onset is given. A clear window, in which it stays under 1 just above the plasmon, is looked for only where the plasmon lies under 5 eV.", "At 633 nm, depending on the polarisation, it reflects 39% across c and 31% along c, a contrast of 8 points.", "Between 0.5 and 5 eV, a small sphere of it in water absorbs with its most prominent peak at 1.28 eV, where its cross-section for each volume is 9.3 μm² per μm³ and ε is 2.2 + 9.5i for the polarisation that absorbs most. By 5 eV that cross-section has risen further, to 66. The sphere's plasmon needs ε₁ near −3.5 and a small ε₂.", "From 3.38 eV to 4.18 eV, ε₁ is negative for one polarisation and positive for another, and that is the widest of several such stretches. But to count as hyperbolic it has to be larger in size than ε₂ in both, and no such range is 0.05 eV wide. Within that stretch it comes nearest at 3.92 eV, where ε is 2.6 + 11i across c and −5.9 + 15i along c.", "Its free electrons move almost only along one direction. Such a metal often opens a gap by a Peierls distortion, which needs a larger cell or less symmetry than the relaxation allows."]}, "run_times": {"this_property": ["r²SCAN single point with independent-particle optics (12 atoms, 275 k-points, 141 bands, k·p interpolation between the k-points): 99 s on 4 vCPUs (AMD EPYC)."]}}